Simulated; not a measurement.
{"formula": "KZrF5·H2O", "space_group": "P2_1/c", "property": "Bader charges", "method": {"name": "r²SCAN, with Bader's analysis of the density", "program": "our DFT code", "known_error": "In our tests on over 100 crystals, our DFT code's and VASP's mean charges of an element differed by 0.01 e in the median, and by about 0.3 e at most, in perchlorates, where our DFT code's match a calculation with all the electrons."}, "notes": ["A Bader charge is not an oxidation state: in a salt it's usually smaller, and in an alloy it also counts how the atoms share the space.", "Our own script averages the atoms' charges, and gives any maximum of the density on a bond between two like atoms of a non-metal or metalloid to those atoms.", "The remaining notes are on the crystal's structure and ground state.", "The gap of a halide in r²SCAN is typically 25 to 35% too narrow, by our tests."], "values": {"mean_charges_e": {"K": 0.91, "Zr": 2.87, "O": -1.26, "H": 0.65, "F": -0.77}, "mean_basin_volumes_Å3": {"K": 19.2, "Zr": 9.4, "O": 17.0, "H": 1.8, "F": 14.7}}, "structure": {"cell": {"a": 7.615, "b": 12.06, "c": 11.027, "beta": 99.06}, "sites": [["K", "4e", 0.2046, 0.0237, 0.38], ["K", "4e", 0.2967, 0.0387, 0.8549], ["Zr", "4e", 0.0301, 0.243, 0.6094], ["Zr", "4e", 0.4769, 0.2344, 0.6234], ["O", "4e", 0.1198, 0.6418, 0.5383], ["O", "4e", 0.3721, 0.6557, 0.2232], ["H", "4e", 0.0868, 0.6446, 0.6207], ["H", "4e", 0.2487, 0.6446, 0.5463], ["H", "4e", 0.2433, 0.6601, 0.2054], ["H", "4e", 0.4172, 0.6502, 0.1446], ["F", "4e", 0.0111, 0.1422, 0.7544], ["F", "4e", 0.0315, 0.6241, 0.2936], ["F", "4e", 0.0526, 0.6306, 0.0219], ["F", "4e", 0.2191, 0.2025, 0.004], ["F", "4e", 0.2472, 0.721, 0.8857], ["F", "4e", 0.2509, 0.1232, 0.6172], ["F", "4e", 0.29, 0.2027, 0.2287], ["F", "4e", 0.4367, 0.6163, 0.7537], ["F", "4e", 0.4633, 0.6302, 0.4731], ["F", "4e", 0.4887, 0.1366, 0.4759]], "relaxed_in": "r²SCAN", "starting_structure": "a calculated one from the Materials Project"}, "ground_state": {"method": "r²SCAN", "program": "our DFT code", "energy_above_hull_meV_per_atom": 1, "magnetic_order": "none"}, "notes_on_the_results": {"notes": ["The basins leave out 2% of the cell, where the density is under 0.001 electrons per bohr³."]}, "run_times": {"this_property": ["Our DFT code, r²SCAN single point with Bader charges (80 atoms, 45 k-points): 54 s on 16 vCPUs (Intel Xeon)."]}}